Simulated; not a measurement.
{"formula": "BiFeO4", "space_group": "I4_1md", "property": "band gap", "method": {"name": "HSE06, without phonons or spin–orbit coupling", "program": "dft", "known_error": "In our tests on 44 magnetic insulators of 3d metals, HSE06 missed the measured gap, mostly an edge of absorption, by 0.7 eV on average, and was usually too wide."}, "notes": ["Spin–orbit coupling, which is left out, may narrow or close this gap.", "In our tests on 266 insulators with bismuth, it took 0.45 eV off the gap in the median, and up to 1.7.", "HSE06 can hold up moments and open a false gap in a compound that is really a metal, as many with one d electron or a mixed valence are.", "HSE06 with spin–orbit coupling isn't set up here for magnets.", "Coordinates of k are in the reciprocal axes of the conventional cell.", "The remaining notes are on the crystal's structure and ground state.", "The ground state's two gaps alone don't show whether spin–orbit coupling has inverted the bands.", "r²SCAN+U can choose the wrong magnetic order, or give one to a crystal that really has none."], "structure": {"cell": {"a": 6.758, "c": 6.381}, "sites": [["Bi", "4a", 0, 0, 0], ["Fe", "4a", 0, 0, 0.4835], ["O", "8b", 0, 0.3015, 0.5004], ["O", "8b", 0, 0.3111, 0.9858]], "relaxed_in": "r²SCAN+U (U = 2.5 eV on Fe)", "starting_structure": "a calculated one from the Open Quantum Materials Database"}, "values": {"band_gap_eV": 0.97, "gap_type": "indirect", "valence_top_at": "zone-boundary point k = (0.5, 0.5, 0)", "conduction_bottom_at": "Γ", "least_direct_gap_eV": 1.19, "least_direct_gap_at": "Γ", "band_gap_with_spin_orbit_eV": null, "sizes_of_the_largest_moments_within_atomic_spheres_μB": {"Fe": 4.04}}, "ground_state": {"method": "r²SCAN+U", "program": "dft", "energy_above_hull_meV_per_atom": 43, "band_gap_eV": 0.21, "band_gap_with_spin_orbit_eV": 0.23, "magnetic_order": "antiferromagnetic"}, "run_times": {"this_property": ["HSE06 single point with band energies, 3 runs (12 atoms, 45 k-points, spin-polarised): from 4.8 min (bands at 1 k-point) to 7.0 min (bands at 3 k-points) on 16 vCPUs, summing to 18 min.", "PBEsol+U single point, 2 runs (12 atoms, 3×3×3 k-mesh, spin-polarised): 9 to 10 s each on 4 vCPUs (Intel Xeon).", "PBEsol+U search for the lowest filling of the orbitals (12 atoms, 3×3×3 k-mesh, spin-polarised, light settings): 7 s on 4 vCPUs (Intel Xeon).", "Together these used 4.9 vCPU-hours."]}}